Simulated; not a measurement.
{"formula": "Mg2As2O5", "space_group": "P-1", "property": "relaxed structure and formation energy", "method": {"name": "r²SCAN", "program": "dft", "known_error": "On oxides and halides in our tests, it missed measured formation enthalpies by 0.07 eV per atom and volumes by 1% on average. Its competing phases and elements may have used any of our builds. Put on one zero, their energies agreed within 0.13 meV per atom in nine of ten, but about one magnetic run in fifty ended in another state."}, "notes": ["A learned potential took the relaxation's first steps, and DFT finished it. No distortion of lower symmetry was looked for, except any that an order of spins or orbitals brings, so the crystal may be unstable against one.", "The hull is built from a list of measured and predicted phases of these elements, in the same method. Most of those were relaxed by a learned potential and then loosely by DFT, which in a few left the potential's cell as it was.", "A label such as Mg1 counts that element's sites, in the structure's order.", "The formation energy is relative to hcp Mg, black As (not its usual form) and O₂ molecules.", "Our list of phases has no other structure of this formula, so none was compared.", "The gap in r²SCAN is typically 20 to 30% too narrow, by our tests."], "values": {"formation_energy_eV_per_atom": -2.091, "energy_above_hull_meV_per_atom": 0, "cohesive_energy_eV_per_atom": 4.69, "band_gap_eV": 3.43, "gap_is_direct": false, "least_direct_gap_eV": 3.55, "density_g_per_cm3": 3.92, "volume_Å3_per_atom": 13.12, "magnetic_order": "none", "dimensions_of_bonding": 3, "is_polar": false, "nearest_neighbours_Å": {"As–O": 1.74, "Mg–O": 1.97}, "neighbours": {"Mg1 and Mg4": "6 O at 2.03 to 2.18 Å [MgO₆ octahedron, angles 72 to 113°]", "Mg2": "5 O at 1.97 to 2.22 Å [distorted MgO₅ square pyramid]", "Mg3": "5 O (4 at 1.99 to 2.05 and 1 at 2.31 Å) [1 more O at 2.83 Å]", "As1, As2, As3 and As4": "3 O at 1.74 to 1.87 Å [AsO₃ trigonal pyramid]", "O1, O4, O6 and O8": "1 As at 1.77 to 1.80 Å and 3 Mg at 2.02 to 2.22 Å", "O2, O7 and O9": "1 As at 1.74 to 1.79 Å and 2 Mg at 1.97 to 2.06 Å", "O3": "1 As at 1.77 Å and 3 Mg (1 at 2.01, 1 at 2.03 and 1 at 2.31 Å)", "O5": "2 As at 1.84 and 1.87 Å (130° apart) and 1 Mg at 2.16 Å", "O10": "2 As at 1.78 and 1.79 Å (129° apart)"}, "shortest_distances_of_other_pairs_Å": {"Mg–Mg": 3.02}, "lowest_mixture_of_other_formulas": [{"formula": "Mg17O4(AsO6)2(AsO4)4", "space_group": "P2_1/c", "share_of_atoms": 0.509, "formation_energy_eV_per_atom": -2.463, "structure_is_from": "the Materials Project"}, {"formula": "MgAs2O4", "space_group": "P4_2/mbc", "share_of_atoms": 0.454, "formation_energy_eV_per_atom": -1.825, "structure_is_by_analogy": true}, {"formula": "As", "share_of_atoms": 0.037}], "energy_above_that_mixture_meV_per_atom": -9}, "structure": {"cell": {"a": 6.22, "b": 9.055, "c": 9.217, "alpha": 68.06, "beta": 82.18, "gamma": 79.68}, "sites": [["Mg", "2i", 0.1, 0.4102, 0.1546], ["Mg", "2i", 0.1692, 0.7469, 0.5324], ["Mg", "2i", 0.3433, 0.0923, 0.3711], ["Mg", "2i", 0.3945, 0.6041, 0.8504], ["As", "2i", 0.1149, 0.9637, 0.7506], ["As", "2i", 0.2346, 0.7232, 0.1677], ["As", "2i", 0.2773, 0.2163, 0.9833], ["As", "2i", 0.2914, 0.3879, 0.4892], ["O", "2i", 0.1185, 0.7569, 0.772], ["O", "2i", 0.1199, 0.9576, 0.3616], ["O", "2i", 0.1278, 0.3216, 0.3892], ["O", "2i", 0.1735, 0.4271, 0.9109], ["O", "2i", 0.2283, 0.6096, 0.3799], ["O", "2i", 0.3265, 0.5641, 0.0969], ["O", "2i", 0.334, 0.0047, 0.6049], ["O", "2i", 0.3856, 0.2364, 0.1448], ["O", "2i", 0.4632, 0.6546, 0.6127], ["O", "2i", 0.4879, 0.7955, 0.1491]], "relaxed_in": "r²SCAN", "before_relaxation": {"source": "a guess, made by putting other elements into another crystal's structure, and relaxing or resizing it with learned potentials", "space_group": "P-1", "cell": {"a": 6.211, "b": 9.107, "c": 9.224, "alpha": 67.73, "beta": 82.11, "gamma": 79.67}, "sites": [["Mg", "2i", 0.0989, 0.4095, 0.1556], ["Mg", "2i", 0.1725, 0.7463, 0.5304], ["Mg", "2i", 0.3439, 0.0926, 0.371], ["Mg", "2i", 0.3952, 0.6056, 0.8502], ["As", "2i", 0.114, 0.9644, 0.7498], ["As", "2i", 0.2365, 0.7212, 0.1672], ["As", "2i", 0.2746, 0.2187, 0.9825], ["As", "2i", 0.29, 0.3855, 0.49], ["O", "2i", 0.1191, 0.7578, 0.7726], ["O", "2i", 0.1213, 0.9581, 0.3627], ["O", "2i", 0.1243, 0.3214, 0.39], ["O", "2i", 0.1737, 0.4291, 0.9109], ["O", "2i", 0.2299, 0.6083, 0.3806], ["O", "2i", 0.3268, 0.5626, 0.0974], ["O", "2i", 0.3342, 0.0067, 0.6049], ["O", "2i", 0.3848, 0.2368, 0.1444], ["O", "2i", 0.4659, 0.6584, 0.6127], ["O", "2i", 0.4918, 0.7911, 0.1516]]}}, "notes_on_the_results": {"notes": ["Its formula gives only the ratio of its atoms. Judged by their distances, some form AsO3 and As3O7 groups.", "Through its 5 to 6 O, each Mg shares edges with 2 to 6 Mg and 0 to 1 As, and corners with 0 to 3 Mg (Mg–O–Mg 104 to 108°) and 4 to 6 As. Through its 3 O, each As shares an edge with 0 to 1 Mg, and corners with 4 to 7 Mg and 0 to 2 As (As–O–As 129 to 130°).", "The relaxed crystal is itself among the listed phases, one built by analogy with a form of Co₂As₂O₅.", "No moments survive from a start with parallel spins.", "The band gap is indirect, from the zone-boundary point k = (0, 0.5, 0.5) to the zone-boundary point k = (0.5, 0, 0.5). The least direct gap lies at the zone-boundary point k = (0.5, 0, 0.5). Here k is in the reciprocal axes of the conventional cell."]}, "run_times": {"relaxation_and_ground_state": ["The learned potential PET-MAD, first guess at the structure, which DFT may not use (36 atoms): 30 s on 4 vCPUs (AMD EPYC).", "r²SCAN single point, 2 runs (36 atoms): 17 s (80 k-points) and 18 s (24 k-points, spin-polarised) on 16 vCPUs (AMD EPYC).", "r²SCAN relaxation (36 atoms, 24 k-points, 6 steps): 19 s on 16 vCPUs (AMD EPYC).", "r²SCAN single point with band energies, 3 runs (36 atoms, 24 k-points): from 13 s (bands at 15 k-points) to 31 s (bands at 85 k-points) on 16 vCPUs (AMD EPYC), summing to 60 s.", "Together these used 32 vCPU-minutes."]}}